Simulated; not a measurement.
{"formula": "C14H8N2", "space_group": "P2_1/c", "property": "Bader charges", "method": {"name": "r²SCAN+rVV10, with Bader's analysis of the density", "program": "our DFT code", "known_error": "In our tests on over 100 crystals, our DFT code's and VASP's mean charges of an element differed by 0.01 e in the median, and by about 0.3 e at most, in perchlorates, where our DFT code's match a calculation with all the electrons."}, "notes": ["Sites are numbered by element in the order of the structure's list, and are given only where an element's atoms differ by 0.05 e or more.", "A Bader charge is not an oxidation state: in a salt it's usually smaller, and in an alloy it also counts how the atoms share the space.", "Our own script averages the atoms' charges, and gives any maximum of the density on a bond between two like atoms of a non-metal or metalloid to those atoms.", "The remaining notes are on the crystal's structure and ground state.", "In a crystal of molecules, the gap in r²SCAN+rVV10 was typically 35 to 45% narrower than by G₀W₀ in our tests."], "caution": "The crystal's structure or ground state is in some doubt; see the notes after the results.", "values": {"mean_charges_e": {"C": 0.14, "H": 0.08, "N": -1.29}, "charges_of_unlike_sites_e": {"C1": -0.02, "C2": 0.0, "C3": -0.01, "C4": -0.01, "C5": 0.08, "C6": -0.01, "C7": 0.92, "H1": 0.11, "H2": 0.05, "H3": 0.09, "H4": 0.08}, "mean_basin_volumes_Å3": {"C": 10.5, "H": 6.3, "N": 22.1}}, "structure": {"cell": {"a": 3.733, "b": 11.27, "c": 11.478, "beta": 94.28}, "sites": [["C", "4e", 0.0044, 0.1586, 0.4444], ["C", "4e", 0.0478, 0.5608, 0.9829], ["C", "4e", 0.0789, 0.7272, 0.5228], ["C", "4e", 0.1938, 0.5826, 0.8759], ["C", "4e", 0.2225, 0.7079, 0.4151], ["C", "4e", 0.2813, 0.6958, 0.842], ["C", "4e", 0.3153, 0.5917, 0.3803], ["H", "4e", 0.0325, 0.6527, 0.5793], ["H", "4e", 0.1162, 0.1466, 0.3609], ["H", "4e", 0.2445, 0.5114, 0.8165], ["H", "4e", 0.3996, 0.7088, 0.7596], ["N", "4e", 0.3939, 0.0023, 0.8504]], "relaxed_in": "r²SCAN+rVV10", "starting_structure": "a measured one from the Crystallography Open Database"}, "ground_state": {"method": "r²SCAN+rVV10", "program": "our DFT code", "energy_above_hull_meV_per_atom": 253, "magnetic_order": "none"}, "notes_on_the_results": {"notes": ["The remaining notes are on the crystal's structure and ground state.", "The crystal's relaxation moved far from the starting structure.", "Its volume ends 7% smaller than in the measured structure from which it began. The calculation leaves out thermal and zero-point expansion.", "The crystal's relaxation began in space group P2_1 with 48 atoms in the primitive cell, and ended within 0.03 Å of the higher symmetry of space group P2_1/c."]}, "run_times": {"this_property": ["Our DFT code, r²SCAN+rVV10 single point with Bader charges (48 atoms, 90 k-points): 35 s on 16 vCPUs (Intel Xeon)."]}}